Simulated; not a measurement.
{"film": "amorphous In–Ga oxide (In:Ga = 1:5)", "defect": "an oxygen vacancy", "method": "Plane-wave PAW DFT in VASP 6.6.1, with the potentials In_d, Ga_d_GW, Zn, O and H, at 450 eV, in a periodic amorphous cell of about 72 metal atoms, made self-consistent at the one k-point (¼, ¼, ¼). Each run begins with a rough one in PBEsol, which in a charged cell gives a BRMIX warning, as it starts from neutral atoms. Every run is a single point at a structure that r²SCAN relaxed in our DFT code, in a cell that a learned potential had quenched. A defect's structure is a minimum from a search about one site. It needn't be the lowest there, nor its charge the stable one. The cell has one defect for about 100 O, and a uniform background cancels any charge. Its O are matched to the perfect film's by the least movement, which also names any vacant site, and a distance from the defect is from the nearest of that site and its H. r²SCAN and LAK are meta-GGAs, and HSE06 is a screened hybrid. A quadrupole coupling, as NMR sees it, is C_Q = eQV_zz/h, where V_zz is the largest principal value in size of the electric field gradient at the nucleus, with the atoms at rest and no spin. η is that tensor's asymmetry, from 0 to 1, and near 1 the sign of C_Q means little. Q is 2.85783 for ²H, −25.58 for ¹⁷O, 772 for ¹¹⁵In, 107 for ⁷¹Ga and 122 for ⁶⁷Zn, in mb (Pyykkö, Mol. Phys. 116, 1328, 2018), the last good to 8%. The cores are frozen, so their polarisation is left out. The atoms described are any H, any hydroxyl's O, the nearest metal to any H on metal and, where electrons are trapped, the nearby metal or pair of metals whose spheres gain most s electrons in r²SCAN. Beside an H, those must also match the metals that hold the electrons in our DFT code. If that leaves no O or no metal, the most changed one is added, which is that within 4 Å whose 1s level the defect moves most, up or down. In, Ga and Zn count as bonded to O within 2.65, 2.35 and 2.5 Å, and to H within 2.45, 2.2 and 2.25, and H to O within 1.3.", "film's_making": "The film is modelled by 8 cubic, periodic and stoichiometric cells of 180 atoms, with no surface and no hydrogen of their own. A learned potential cooled each from a melt, at 10 K/ps from 1,900 to 700 K, at no pressure. r²SCAN relaxed the cells to zero pressure, though a cube keeps a shear stress of about 1 GPa, and aged them: it put a vacancy (neutral, and +2) or a proton at each O, or a hydride beside each metal atom, relaxed, undid that and relaxed again, and kept any form that was over 0.04 eV lower with no O–O or metal–metal bond. A wider search can still find lower ones. A sputtered or ALD film isn't made so, and its structure may differ.", "known_errors": "Against PySCF's r²SCAN with all electrons in 11 small molecules, the gradients at In, Ga and Zn were on average 10 to 12% too small with the usual potentials, and 2 to 4% with semicore ones, which free the next s and p shells. With either they were about 4% too small at O, and 3% too large at H. In four cells of amorphous InGaZnO₄, semicore potentials raised In's by 10%, Ga's by 9% and Zn's by 4%. No value here is corrected for that. In five defects' cells with the usual potentials, a cutoff of 600 eV or four k-points moved an element's in r²SCAN by under 1% on average. No larger cell was tried, and no second code has repeated a film.", "lab_check": "Against seven measured couplings of Zn, Ga and O in crystalline oxides and hydroxides, r²SCAN's median miss was 20%, which misses our bar of 15%, LAK's 20% and HSE06's 18%. r²SCAN's were 20 to 26% too small at three Ga, 43% at the one Zn, and up to 17% too large at three O. With semicore potentials, which we tried afterwards, its median miss was 18%. We found none at In or H, or in a film.", "series": "Quadrupole couplings: oxygen vacancies in amorphous In–Ga oxide (In:Ga = 1:5)", "cell": {"name": "cell 2, site 125", "atoms_with_no_defect": "In12 Ga60 O108", "side_Å": 12.98, "film's_density_g/cm³": 5.5}, "charge": "+2", "metals_about_the_vacant_site_in_the_perfect_film": "Ga3", "atoms_within_4_Å_of_the_defect_or_described_below,_by_their_numbers_in_this_cell,_xyz_in_Å": "the vacant site: 0.00 0.00 0.00; Ga 48: 1.17 1.42 0.87; O 117: 1.78 0.76 -0.84; Ga 57: 1.40 -1.00 -1.31; Ga 35: -1.63 -1.02 1.23; O 112: -2.17 -0.82 -0.45; O 125: -0.11 -1.19 -2.35; O 132: 1.59 -2.12 0.11; O 126: -0.37 2.00 1.92; O 96: -0.71 -0.51 2.79; O 104: 2.15 0.34 1.98; Ga 64: -1.69 -2.11 -1.79; O 162: -0.90 -2.68 1.61; O 109: 1.38 3.15 0.44; O 101: -0.42 1.58 -3.46; Ga 51: -0.76 1.15 3.60; In 10: 3.16 -1.63 1.59; Ga 40: -0.31 -0.22 -3.91; O 100: 2.72 -1.41 -2.52", "nuclei": [{"nucleus": "¹⁷O of atom 117", "is": "the most changed O within 4 Å", "neighbours_(and_how_many_O_each_metal_has)": "Ga at 1.86 Å (4 O), Ga at 1.93 Å (4 O), Ga at 1.94 Å (4 O)", "from_the_defect_Å": 2.1, "in_the_perfect_film": "Ga at 1.82 Å (4 O), Ga at 1.87 Å (5 O), Ga at 2.01 Å (5 O)", "moved_from_there_Å": 0.41, "in_the_perfect_film_in_r²SCAN": {"C_Q_MHz": 4.38, "η": 0.98}, "C_Q_MHz": {"r²SCAN": 6.23, "LAK": 5.85, "HSE06": 6.43}, "η": {"r²SCAN": 0.46, "LAK": 0.51, "HSE06": 0.43}}, {"nucleus": "⁷¹Ga of atom 48", "is": "the most changed metal within 4 Å", "neighbours": "O at 1.80, 1.83, 1.93 and 1.96 Å; nearest metal Ga at 2.91 Å", "from_the_defect_Å": 2.04, "in_the_perfect_film": "O at 1.82, 1.85, 1.86, 2.01 and 2.18 Å; nearest metal Ga at 2.87 Å", "moved_from_there_Å": 0.2, "in_the_perfect_film_in_r²SCAN": {"C_Q_MHz": 21.0, "η": 0.99}, "C_Q_MHz": {"r²SCAN": 34.6, "LAK": 34.5, "HSE06": 35.7}, "η": {"r²SCAN": 0.73, "LAK": 0.74, "HSE06": 0.74}}], "other_atoms_within_4_Å": {"columns": "the atom (and its neighbours), its distance from the defect in Å, C_Q in MHz in the perfect film in r²SCAN, the same here in r²SCAN, LAK and HSE06, and η here in r²SCAN", "rows": ["Ga 57 (4 O, was 5 O) 2.16 7.4 -8.2 -8.3 -8.8 0.80", "Ga 35 (4 O) 2.28 17.8 -32.0 -32.2 -33.9 0.46", "O 112 (Ga2, was InGa2) 2.36 5.43 -5.98 -5.71 -6.12 0.85", "O 125 (Ga3) 2.64 6.03 6.44 6.00 6.65 0.34", "O 132 (In2Ga) 2.65 5.46 5.52 5.12 5.77 0.54", "O 126 (Ga3) 2.80 4.86 5.40 5.00 5.63 0.20", "O 96 (Ga3) 2.92 4.99 5.54 5.25 5.68 0.37", "O 104 (InGa2) 2.95 4.70 5.24 4.93 5.38 0.46", "Ga 64 (5 O, was 4 O) 3.24 16.7 -18.6 -18.5 -19.3 0.93", "O 162 (InGa3) 3.26 -2.19 -1.51 -1.44 -1.63 0.36", "O 109 (Ga3) 3.46 -4.46 -4.72 -4.48 -4.88 0.29", "O 101 (Ga3) 3.83 4.97 5.20 4.86 5.34 0.20", "Ga 51 (4 O) 3.86 14.8 -18.3 -18.3 -18.9 0.89", "In 10 (6 O) 3.90 98 159 158 165 0.89", "Ga 40 (4 O) 3.93 -9.4 9.1 9.1 9.4 0.94", "O 100 (Ga3) 3.97 5.20 4.97 4.64 5.16 0.24"]}, "run_times": ["r²SCAN ground state, with core levels and field gradients, in VASP, 2 runs (179 to 180 atoms): 622 to 687 s each on 16 vCPUs (AMD EPYC, Intel Xeon).", "LAK ground state, with core levels and field gradients, in VASP (179 atoms): 1,006 s on 16 vCPUs (AMD EPYC).", "HSE06 ground state, with core levels and field gradients, in VASP (179 atoms): 4,233 s on 16 vCPUs (AMD EPYC)."]}